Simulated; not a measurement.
{"material": "amorphous Al₀.₉B₀.₁O₁.₅ on Si", "family": "amorphous insulators on silicon, germanium and other cubic channels", "design": {"channel": "Si", "host": "Al", "guest": "B", "share": 0.1, "nitrogen": 0}, "what": "one cell of amorphous Al₀.₉B₀.₁O₁.₅", "formula": "Al45B5O75", "method": "Quenched from the melt with the learned potential PET-MAD, which also gave the vibrations, and relaxed with its cell in r²SCAN (our DFT code). The gap with vibrations is from one snapshot, so its difference from the gap at rest is noisy. A gap is at Γ. It passes over one filled level for every 20 anions, and up to as many empty ones that are spread over fewer than ten atoms. Our DFT code is version 0.2.0, and VASP is version 6.6.1, in our patched build r10. PET-MAD gives forces in two ways, as the gradient of its energy and by a quicker direct prediction, which needn't agree with it. This cell was quenched with the gradient, and the glasses in the method's own check against measurements with the direct forces. The optical permittivity is from r²SCAN in VASP.", "check_against_measurements": {"summary": "This method failed its check, against internal photoemission from one group on 12 channels and photoemission from seven groups on silicon. Between channels, a change in the insulator's conduction edge over the channel's valence edge was 0.68 eV off (root mean square), where 0.5 was allowed and predicting no change gives 0.70. A change of insulator was 0.69 eV off for electrons, against 0.64, and 0.87 for holes, against 0.92. Without silica, both were about twice as far off as predicting no change. Against internal photoemission, the conduction edges of insulators other than silica lay 0.5 eV too low on silicon, on average, and 0.5 eV too high on germanium. Barriers for holes were 0.7 eV too high on average, and Al₂O₃'s and HfO₂'s on silicon 0.9 to 2.3 eV too high. Nine of the alloy channels weren't compared, SiGe among them. The channel's gap, which the barrier for electrons subtracts, is unchecked, as are the density, the permittivity and the bonds.", "properties": {}}, "caveats": ["By our own rule, a cell is partly crystallised if its cations' strongest Bragg peak is over half a perfect crystal's. Glassy ones have 0.15 to 0.4 of it, and some lie between.", "The hybrid's gaps of these glasses can miss those of real films by about 2 eV either way. Silica's is 9.9 eV against a measured 8.9 (Afanas'ev and Stesmans, 2000)."], "quench_ps": 13.8, "partly_crystallised": false, "density_g_cm3": 2.807, "optical_permittivity_zz": 2.602, "gap_ev": {"r2scan": 4.649, "hse06": 5.726, "dielectric_dependent_pbe0": 7.832, "dielectric_dependent_pbe0_with_vibrations": 7.635}, "cations": {"Al": {"anions_around": 4.489, "median_bond_angstrom": 1.815}, "B": {"anions_around": 3.0, "median_bond_angstrom": 1.378}}, "largest_force_left_ev_angstrom": 0.22, "structure_from_learned_potential": {"lattice_angstrom": [[11.386, 0.0, 0.0], [0.0, 11.386, 0.0], [0.0, 0.0, 11.386]], "sites_fractional": [["O", 0.0368, 0.662, 0.0447], ["O", 0.3303, 0.4176, 0.821], ["O", 0.508, 0.5369, 0.3891], ["O", 0.3389, 0.2946, 0.014], ["Al", 0.6583, 0.5988, 0.7823], ["O", 0.5805, 0.6184, 0.626], ["Al", 0.887, 0.4563, 0.7974], ["O", 0.9035, 0.4298, 0.9514], ["Al", 0.6546, 0.4641, 0.0446], ["O", 0.3818, 0.4425, 0.2176], ["O", 0.7862, 0.3273, 0.7967], ["O", 0.1338, 0.8367, 0.9872], ["Al", 0.4008, 0.7604, 0.0118], ["O", 0.3806, 0.9873, 0.0015], ["Al", 0.5262, 0.0682, 0.7139], ["O", 0.1713, 0.9493, 0.789], ["Al", 0.6989, 0.8922, 0.7182], ["Al", 0.305, 0.8644, 0.4965], ["Al", 0.2975, 0.4332, 0.6727], ["Al", 0.5688, 0.956, 0.4642], ["Al", 0.0725, 0.0516, 0.5162], ["B", 0.0006, 0.2744, 0.3973], ["Al", 0.0912, 0.2656, 0.6998], ["Al", 0.3949, 0.439, 0.3806], ["O", 0.6278, 0.017, 0.086], ["Al", 0.0558, 0.7291, 0.8998], ["Al", 0.3966, 0.8351, 0.2717], ["O", 0.711, 0.7577, 0.1513], ["Al", 0.0137, 0.3032, 0.1709], ["O", 0.1506, 0.4566, 0.9869], ["O", 0.045, 0.9915, 0.3688], ["Al", 0.9327, 0.9, 0.3024], ["O", 0.9677, 0.5973, 0.8318], ["O", 0.4856, 0.708, 0.2357], ["B", 0.1791, 0.7043, 0.3539], ["O", 0.2691, 0.785, 0.3598], ["Al", 0.0051, 0.7779, 0.5253], ["Al", 0.8373, 0.2861, 0.9575], ["O", 0.6694, 0.87, 0.3908], ["O", 0.5946, 0.9604, 0.6172], ["O", 0.5455, 0.813, 0.994], ["O", 0.1861, 0.5292, 0.6195], ["Al", 0.1434, 0.7554, 0.1229], ["Al", 0.6576, 0.1781, 0.0761], ["O", 0.5265, 0.196, 0.9807], ["O", 0.4324, 0.305, 0.4372], ["O", 0.7255, 0.3312, 0.0553], ["O", 0.3668, 0.1795, 0.2084], ["O", 0.166, 0.3322, 0.209], ["O", 0.2247, 0.9956, 0.5295], ["O", 0.956, 0.2393, 0.2948], ["Al", 0.6385, 0.6704, 0.2606], ["Al", 0.8658, 0.7036, 0.7284], ["O", 0.3766, 0.08, 0.7169], ["O", 0.3374, 0.8124, 0.8824], ["O", 0.5103, 0.405, 0.9956], ["O", 0.5521, 0.1087, 0.4291], ["O", 0.9816, 0.2342, 0.0376], ["O", 0.6729, 0.5896, 0.9484], ["B", 0.4719, 0.5792, 0.6609], ["O", 0.1595, 0.6355, 0.2528], ["Al", 0.6897, 0.7508, 0.9798], ["Al", 0.6558, 0.3445, 0.7091], ["Al", 0.5534, 0.2501, 0.5073], ["O", 0.7756, 0.1417, 0.9683], ["Al", 0.1509, 0.4237, 0.5102], ["O", 0.4423, 0.9787, 0.225], ["O", 0.5749, 0.4594, 0.7873], ["Al", 0.3008, 0.7334, 0.759], ["O", 0.426, 0.6235, 0.7686], ["O", 0.0249, 0.2037, 0.4899], ["O", 0.5778, 0.2118, 0.6638], ["O", 0.9596, 0.8115, 0.8066], ["O", 0.7031, 0.7522, 0.8121], ["O", 0.0673, 0.8574, 0.2232], ["O", 0.2192, 0.0049, 0.2503], ["B", 0.121, 0.9559, 0.278], ["O", 0.3045, 0.7899, 0.1331], ["Al", 0.1225, 0.4756, 0.2781], ["Al", 0.7342, 0.9144, 0.1338], ["Al", 0.0008, 0.9547, 0.7517], ["Al", 0.532, 0.9709, 0.9728], ["O", 0.4389, 0.8845, 0.4269], ["O", 0.7775, 0.7887, 0.6162], ["O", 0.191, 0.0695, 0.0244], ["Al", 0.4586, 0.5664, 0.1651], ["Al", 0.3111, 0.3137, 0.17], ["O", 0.093, 0.1131, 0.6688], ["Al", 0.3166, 0.0461, 0.1362], ["O", 0.9002, 0.7966, 0.4099], ["O", 0.4165, 0.4934, 0.6015], ["Al", 0.8262, 0.0112, 0.9042], ["O", 0.2411, 0.4678, 0.394], ["O", 0.0116, 0.9203, 0.5918], ["O", 0.1407, 0.2443, 0.8506], ["Al", 0.4993, 0.1217, 0.2759], ["Al", 0.2401, 0.9365, 0.9309], ["O", 0.0127, 0.4054, 0.7114], ["Al", 0.7571, 0.7726, 0.4643], ["O", 0.7844, 0.883, 0.9858], ["O", 0.6136, 0.5386, 0.1721], ["Al", 0.6184, 0.5331, 0.4912], ["O", 0.9794, 0.0451, 0.8848], ["O", 0.4165, 0.6027, 0.0134], ["B", 0.4633, 0.2914, 0.9944], ["O", 0.0364, 0.3966, 0.4102], ["Al", 0.4483, 0.5061, 0.885], ["O", 0.8375, 0.9738, 0.2205], ["O", 0.5941, 0.9907, 0.8313], ["O", 0.168, 0.6682, 0.8002], ["Al", 0.073, 0.5774, 0.7122], ["O", 0.3135, 0.7865, 0.6221], ["O", 0.707, 0.6358, 0.4046], ["Al", 0.2278, 0.3529, 0.9186], ["Al", 0.0151, 0.5099, 0.0274], ["O", 0.9771, 0.6637, 0.6223], ["O", 0.1102, 0.7011, 0.4471], ["O", 0.6473, 0.3852, 0.5495], ["Al", 0.2386, 0.0366, 0.6814], ["O", 0.2133, 0.3164, 0.612], ["O", 0.9972, 0.4602, 0.1764], ["O", 0.8207, 0.9823, 0.7521], ["O", 0.79, 0.5546, 0.7192], ["O", 0.6076, 0.2065, 0.2167], ["Al", 0.0752, 0.1398, 0.9557]]}, "structure_after_r2scan": {"lattice_angstrom": [[11.703, 0.007, -0.218], [0.007, 10.903, -0.263], [-0.218, -0.263, 11.453]], "sites_fractional": [["O", 0.0708, 0.6533, 0.0258], ["O", 0.3222, 0.4249, 0.8253], ["O", 0.4889, 0.5348, 0.3984], ["O", 0.3487, 0.2798, 0.0008], ["Al", 0.6586, 0.6, 0.784], ["O", 0.5731, 0.6092, 0.6254], ["Al", 0.8946, 0.456, 0.7992], ["O", 0.9296, 0.4308, 0.949], ["Al", 0.6482, 0.4744, 0.0523], ["O", 0.3625, 0.4556, 0.2121], ["O", 0.7898, 0.3295, 0.8032], ["O", 0.1278, 0.8536, 0.9685], ["Al", 0.4016, 0.7765, 0.0128], ["O", 0.3796, 0.9984, 0.0093], ["Al", 0.5399, 0.0688, 0.7112], ["O", 0.1887, 0.9965, 0.7945], ["Al", 0.6918, 0.8842, 0.7183], ["Al", 0.294, 0.864, 0.4931], ["Al", 0.2951, 0.4162, 0.6737], ["Al", 0.5689, 0.9486, 0.4588], ["Al", 0.0717, 0.0506, 0.5254], ["B", 0.0015, 0.2786, 0.3936], ["Al", 0.0815, 0.255, 0.7129], ["Al", 0.3919, 0.4197, 0.3685], ["O", 0.633, 0.0265, 0.0957], ["Al", 0.061, 0.7322, 0.8778], ["Al", 0.3908, 0.852, 0.2745], ["O", 0.7022, 0.7655, 0.1502], ["Al", 0.0038, 0.294, 0.1799], ["O", 0.18, 0.4235, 0.0322], ["O", 0.049, 0.9853, 0.3726], ["Al", 0.9392, 0.8892, 0.3004], ["O", 0.9764, 0.6, 0.812], ["O", 0.4795, 0.7241, 0.237], ["B", 0.1868, 0.7048, 0.3676], ["O", 0.2731, 0.7855, 0.3495], ["Al", 0.0082, 0.7697, 0.5193], ["Al", 0.84, 0.2928, 0.9617], ["O", 0.6583, 0.8415, 0.3838], ["O", 0.5983, 0.9514, 0.612], ["O", 0.5398, 0.8286, 0.9923], ["O", 0.1837, 0.5, 0.6062], ["Al", 0.1477, 0.7778, 0.0994], ["Al", 0.6625, 0.1908, 0.0847], ["O", 0.5342, 0.1852, 0.9781], ["O", 0.4582, 0.2816, 0.408], ["O", 0.7352, 0.3479, 0.0602], ["O", 0.3576, 0.2066, 0.204], ["O", 0.1516, 0.3098, 0.2213], ["O", 0.2182, 0.0024, 0.5385], ["O", 0.9402, 0.2367, 0.3007], ["Al", 0.6311, 0.6958, 0.267], ["Al", 0.8762, 0.6947, 0.7116], ["O", 0.397, 0.0881, 0.7062], ["O", 0.3276, 0.8147, 0.8846], ["O", 0.5124, 0.402, 0.992], ["O", 0.5813, 0.1025, 0.4216], ["O", 0.9738, 0.2291, 0.0429], ["O", 0.67, 0.5931, 0.9514], ["B", 0.4733, 0.5591, 0.6617], ["O", 0.153, 0.6161, 0.291], ["Al", 0.6776, 0.7596, 0.9794], ["Al", 0.6647, 0.3475, 0.7092], ["Al", 0.572, 0.2438, 0.5047], ["O", 0.7726, 0.1465, 0.9745], ["Al", 0.1543, 0.3616, 0.5082], ["O", 0.4348, 0.0004, 0.2362], ["O", 0.5738, 0.4586, 0.7866], ["Al", 0.3041, 0.7329, 0.7554], ["O", 0.4219, 0.6211, 0.7612], ["O", 0.0658, 0.2131, 0.4734], ["O", 0.5929, 0.2097, 0.6597], ["O", 0.9605, 0.8169, 0.7875], ["O", 0.682, 0.7581, 0.8129], ["O", 0.0689, 0.8559, 0.2149], ["O", 0.2153, 0.0129, 0.2544], ["B", 0.1215, 0.9594, 0.2793], ["O", 0.2989, 0.801, 0.1271], ["Al", 0.1213, 0.4595, 0.2987], ["Al", 0.7386, 0.9228, 0.1369], ["Al", 0.9664, 0.9748, 0.7335], ["Al", 0.5307, 0.9982, 0.9758], ["O", 0.4293, 0.8938, 0.4344], ["O", 0.7771, 0.7784, 0.6141], ["O", 0.1884, 0.0817, 0.0348], ["Al", 0.4508, 0.5745, 0.1675], ["Al", 0.2802, 0.3301, 0.1463], ["O", 0.019, 0.1184, 0.6644], ["Al", 0.3128, 0.061, 0.1454], ["O", 0.902, 0.781, 0.4022], ["O", 0.4175, 0.4621, 0.6087], ["Al", 0.8224, 0.0114, 0.9072], ["O", 0.2467, 0.4143, 0.403], ["O", 0.0019, 0.916, 0.5846], ["O", 0.129, 0.246, 0.8601], ["Al", 0.4913, 0.16, 0.2856], ["Al", 0.2426, 0.9541, 0.9307], ["O", 0.0094, 0.3991, 0.7065], ["Al", 0.7629, 0.7581, 0.4617], ["O", 0.7851, 0.8839, 0.9898], ["O", 0.6008, 0.5484, 0.1783], ["Al", 0.6109, 0.5292, 0.4851], ["O", 0.97, 0.0451, 0.8838], ["O", 0.4177, 0.6103, 0.0121], ["B", 0.4669, 0.283, 0.9924], ["O", 0.0317, 0.4047, 0.4144], ["Al", 0.4496, 0.5084, 0.8852], ["O", 0.8422, 0.9734, 0.2325], ["O", 0.5947, 0.9936, 0.833], ["O", 0.1679, 0.6708, 0.7732], ["Al", 0.0729, 0.5612, 0.6895], ["O", 0.3196, 0.8328, 0.6427], ["O", 0.7024, 0.6198, 0.4016], ["Al", 0.2376, 0.3424, 0.9163], ["Al", 0.0413, 0.4973, 0.0424], ["O", 0.9738, 0.6448, 0.5987], ["O", 0.1456, 0.74, 0.4747], ["O", 0.6529, 0.3842, 0.5486], ["Al", 0.2813, 0.9976, 0.6834], ["O", 0.2122, 0.2827, 0.6368], ["O", 0.0015, 0.4592, 0.1828], ["O", 0.8076, 0.9851, 0.7525], ["O", 0.7887, 0.5531, 0.7261], ["O", 0.5963, 0.2353, 0.2124], ["Al", 0.0698, 0.1374, 0.959]]}, "run_times": ["r²SCAN and HSE06 on the channel's crystal in our DFT code (8 atoms): 26 s on 16 vCPUs (Intel Xeon).", "melt and quench of the insulator on the channel with PET-MAD, 10 runs (239 atoms): 519 to 1,408 s each on 16 vCPUs (AMD EPYC, Intel Xeon).", "r²SCAN relaxation of the stack in our DFT code, 10 runs (239 atoms): 69 to 215 s each on 16 vCPUs (AMD EPYC, Intel Xeon).", "melt, quench and vibrations of the glass with PET-MAD, on its energy's gradient, 6 runs (125 atoms): 2,302 to 2,763 s each on 4 vCPUs (Intel Xeon).", "r²SCAN relaxation of the glass in our DFT code, 6 runs (125 atoms): 139 to 656 s each on 16 vCPUs (AMD EPYC).", "levels of the glass in our DFT code, once with HSE06 and twice with dielectric-dependent PBE0, 6 runs (125 atoms): 129 to 188 s each on 16 vCPUs (AMD EPYC)."]}